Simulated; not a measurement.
{"formula": "LaZr2F11", "space_group": "Ibam", "property": "refractive index and optical absorption", "method": {"name": "r²SCAN by independent particles, moved to HSE06's gap, without excitons, local fields, phonons or spin–orbit coupling", "program": "dft", "known_error": "In our tests on 54 crystals with direct gaps over 1.2 eV, it missed the refractive index measured below the gap by 3% on average, while Abbe numbers were about a quarter too high, and absorption near the edge was often only half the measured."}, "notes": ["r²SCAN misplaces the f levels of La, so the transitions from or to them are unreliable.", "The onsets rest on HSE06's gap, which is too narrow in such halides, and leave out excitons, which lower a real edge and so take back part of that error. In our tests on five, that gap lay from 1.5 eV under the measured edge of absorption to 0.3 above it.", "Coordinates of k are in the reciprocal axes of the conventional cell.", "The remaining notes are on the crystal's structure and ground state.", "The gap of a halide in r²SCAN is typically 25 to 35% too narrow, by our tests."], "values": {"refractive_index_at_long_wavelengths": 1.5, "electronic_permittivity": 2.25, "refractive_index_at_589_nm": 1.51, "refractive_index_at_589_nm_by_polarisation": {"along a": 1.51, "along b": 1.52, "along c": 1.5}, "birefringence_at_long_wavelengths": 0.012, "birefringence_at_589_nm": 0.012, "abbe_number": 78, "onset_of_direct_absorption_at_1_per_μm_eV": 8.63, "onset_above_band_gap_eV": 0.32, "onset_of_direct_absorption_at_10_per_μm_eV": 8.93, "direct_absorption_at_589_nm_per_μm": 0, "efficiency_of_an_ideal_solar_cell_0.5_μm_thick_by_direct_absorption_percent": 0.0}, "structure": {"cell": {"a": 7.811, "b": 10.144, "c": 11.139}, "sites": [["La", "4a", 0, 0, 0.25], ["Zr", "8j", 0.1317, 0.3195, 0], ["F", "4d", 0.5, 0, 0], ["F", "8j", 0.1306, 0.7197, 0], ["F", "16k", 0.1027, 0.1869, 0.1353], ["F", "16k", 0.2371, 0.0772, 0.3725]], "relaxed_in": "r²SCAN", "starting_structure": "a calculated one from the Materials Project"}, "ground_state": {"method": "r²SCAN", "program": "dft", "energy_above_hull_meV_per_atom": 11, "magnetic_order": "none"}, "notes_on_the_results": {"notes": ["Every transition is moved up by 1.59 eV, which makes the least direct gap 8.32 eV, as in HSE06. That is also its band gap, to within 0.02 eV.", "The transition across r²SCAN's least direct gap, at the zone-boundary point k = (0, 0, 1), is forbidden or nearly so: its Kane energy 2|p|²/m is under 0.01 eV. The first transition at that point whose mean Kane energy is 1 eV or more lies 1.04 eV higher.", "Direct absorption that is under 1 per μm, but can still matter in a thick piece, begins at the least direct gap of 8.32 eV.", "Some polarisation reaches 1 per μm at 8.61 eV, and at 8.70 eV all of them do, a spread of 0.09 eV. By axis, it is first reached at 8.70 eV along a, 8.69 eV along b and 8.61 eV along c.", "Up to 15 eV, the mean ε₂, smoothed, has peaks of 2.3 at 9.6 eV and 3.6 at 12.5 eV."]}, "run_times": {"this_property": ["HSE06 single point with band energies (28 atoms, 16 k-points, bands at 1 k-point): 20 s on 16 vCPUs (AMD EPYC).", "r²SCAN single point with independent-particle optics, 2 runs (28 atoms, 45 k-points): 32 s (1 k-point for the optics, 111 empty bands) and 13 min (148 empty bands) on 4 vCPUs (AMD EPYC).", "Together these used 59 vCPU-minutes."]}}